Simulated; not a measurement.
{"formula": "Ba2YNbO6", "space_group": "Fm-3m", "property": "core-level binding energy in X-ray photoemission", "of": {"line": "Ba 3d5/2"}, "method": {"name": "HSE06 without the valence electrons' spin–orbit coupling, with a core electron taken out of one atom in a supercell of 40 atoms, and the valence electrons relaxed (ΔSCF)", "program": "dft", "known_error": "In our tests without moments, this calculation in HSE06 put 15 measured lines of elements past Ti too low by 0.4 to 2.8 eV, and in our runs it put the 3d lines of Ba and Cs about 5 eV below estimates that add r²SCAN's shift to the metal's measured line, so only differences between one element's crystals should be set against measurements."}, "notes": ["The hole leaves the supercell charged. The DFT code adds 0.55 eV for its periodic images, with the electrons' permittivity of 4.4 that it gives in r²SCAN.", "Counted from the valence band's top, an energy tells as much of that top as of the atom's charge, and a spectrum that is counted from the Fermi level would lie higher.", "The energies are the calculation's own, with no measured line to set their scale. In the supercell, the DFT code's search for a lower state of the electrons was off. Satellites, vibrations and surfaces are left out.", "The remaining notes are on the crystal's structure and ground state.", "In a wide-gap oxide of Ti, V, Nb, Ta, Mo or W, the gap in r²SCAN is typically 0 to 15% below the measured edge of absorption, by our tests."], "values": {"binding_energy_from_the_valence_band_top_eV": 773.57, "counted_from": "the valence band's top"}, "structure": {"cell": {"a": 8.46}, "sites": [["Ba", "8c", 0.25, 0.25, 0.25], ["Y", "4a", 0, 0, 0], ["Nb", "4b", 0.5, 0.5, 0.5], ["O", "24e", 0.2641, 0, 0]], "relaxed_in": "r²SCAN", "starting_structure": "a measured one from the Crystallography Open Database"}, "ground_state": {"method": "r²SCAN", "program": "dft", "energy_above_hull_meV_per_atom": 0, "magnetic_order": "none"}, "notes_on_the_results": {"notes": ["The same calculation in plain r²SCAN gives 777.14 eV. Part of that difference is the core's own, and alike in all of the element's crystals."]}, "run_times": {"this_property": ["HSE06 single point (10 atoms, 32 k-points): 9 s on 16 vCPUs (AMD EPYC).", "r²SCAN DFPT permittivity and Born charges with their ground state (10 atoms, 4×4×4 k-mesh, 4×4×4 k-mesh for the field's response in a reduced basis): 1.8 min on 4 vCPUs (Intel Xeon).", "pydefect, image-charge correction: 2 s on 4 vCPUs (AMD EPYC).", "HSE06 ΔSCF core-level binding energy from a ground state and a spin-polarised core-hole run (40 atoms, 2×2×2 k-mesh): 3.1 min on 16 vCPUs (AMD EPYC).", "r²SCAN single point (10 atoms, 32 k-points): 4 s on 4 vCPUs (Intel Xeon).", "r²SCAN ΔSCF core-level binding energy from a ground state and a spin-polarised core-hole run (40 atoms, 2×2×2 k-mesh): 30 s on 16 vCPUs (Intel Xeon).", "Together these used 67 vCPU-minutes."]}}